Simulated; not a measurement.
{"formula": "InHfS2", "space_group": "R-3m", "property": "relaxed structure and formation energy", "method": {"name": "r²SCAN", "program": "dft", "known_error": "On compounds other than oxides and halides in our tests, it missed measured formation enthalpies by 0.06 eV per atom and volumes by 1.6% on average. Its competing phases and elements may have used any of our builds. Put on one zero, their energies agreed within 0.13 meV per atom in nine of ten, but about one magnetic run in fifty ended in another state."}, "notes": ["A learned potential took the relaxation's first steps, and DFT finished it. No distortion of lower symmetry was looked for, except any that an order of spins or orbitals brings, so the crystal may be unstable against one.", "The values with spin–orbit coupling rest on a further run, with no atom moved. All the others leave it out.", "The hull is built from a list of measured and predicted phases of these elements, in the same method. Most of those were relaxed by a learned potential and then loosely by DFT, which in a few left the potential's cell as it was.", "In our tests the cohesive energies of 22 transition metals missed by 0.4 eV per atom on average, and a compound carries its elements' errors in proportion.", "The states at the Fermi level are averaged over about 0.1 eV.", "Our list of phases has no other structure of this formula, so none was compared."], "values": {"formation_energy_eV_per_atom": -1.304, "energy_above_hull_meV_per_atom": 49, "cohesive_energy_eV_per_atom": 4.97, "band_gap_eV": 0.0, "states_at_fermi_level_per_eV_per_atom": 0.4, "unenhanced_sommerfeld_coefficient_mJ_per_K2_per_mol_of_atoms": 0.93, "density_g_per_cm3": 6.04, "volume_Å3_per_atom": 24.58, "magnetic_order": "none", "formation_energy_with_spin_orbit_eV_per_atom": -1.301, "band_gap_with_spin_orbit_eV": 0.0, "states_at_fermi_level_with_spin_orbit_per_eV_per_atom": 0.39, "dimensions_of_bonding": 3, "is_polar": false, "nearest_neighbours_Å": {"Hf–S": 2.54, "In–S": 2.99}, "neighbours": {"In": "2 S at 2.99 Å (180° apart) and 6 In at 3.56 Å", "Hf": "6 S at 2.54 Å and 6 Hf at 3.56 Å [HfS₆ octahedron]", "S": "3 Hf at 2.54 Å and 1 In at 2.99 Å"}, "lowest_mixture_of_other_formulas": [{"formula": "HfS2", "space_group": "P-3m1", "share_of_atoms": 0.75, "formation_energy_eV_per_atom": -1.804, "structure_is_from": "the Materials Project"}, {"formula": "In", "share_of_atoms": 0.25}], "energy_above_that_mixture_meV_per_atom": 49}, "structure": {"cell": {"a": 3.557, "c": 26.922}, "sites": [["In", "3a", 0, 0, 0], ["Hf", "3b", 0, 0, 0.5], ["S", "6c", 0, 0, 0.1112]], "relaxed_in": "r²SCAN", "before_relaxation": {"source": "a calculated one from the Alexandria database", "space_group": "R-3m", "cell": {"a": 3.566, "c": 27.097}, "sites": [["In", "3a", 0, 0, 0], ["Hf", "3b", 0, 0, 0.5], ["S", "6c", 0, 0, 0.1112]]}}, "notes_on_the_results": {"notes": ["Through its 6 S, Hf shares edges with 6 Hf. That count leaves out In.", "The formation energy is relative to tetragonal In, hcp Hf and orthorhombic S₈.", "No lower state came from starting with parallel or opposed spins."]}, "run_times": {"relaxation_and_ground_state": ["The learned potential PET-MAD, first guess at the structure, which DFT may not use (4 atoms): 12 s on 4 vCPUs (AMD EPYC).", "r²SCAN single point, 7 runs: from 3 s (4 atoms, 100 k-points, spin-polarised) to 14 s (8 atoms, 200 k-points, spin-polarised, light settings) on 4 vCPUs (AMD EPYC), summing to 57 s.", "r²SCAN single point, 2 runs (8 atoms, spin-polarised, light settings): 9 s (200 k-points) and 10 s (216 k-points) on 16 vCPUs (AMD EPYC).", "r²SCAN relaxation (4 atoms, 432 k-points, 6 steps): 15 s on 4 vCPUs (AMD EPYC).", "r²SCAN relaxation (4 atoms, 2,700 k-points, 6 steps): 21 s on 16 vCPUs (AMD EPYC).", "r²SCAN single point with band energies (4 atoms, 578 k-points, bands at 267 k-points): 16 s on 4 vCPUs (AMD EPYC).", "r²SCAN single point with density of states (4 atoms, 1,728 k-points): 17 s on 4 vCPUs (AMD EPYC).", "r²SCAN+SOC single point with density of states (4 atoms, 1,728 k-points): 15 s on 16 vCPUs (AMD EPYC).", "Together these used 22 vCPU-minutes."]}}